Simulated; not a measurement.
{"formula": "BaAgBi", "space_group": "P-6m2", "property": "Bader charges", "method": {"name": "r²SCAN+rVV10, with Bader's analysis of the density", "program": "our DFT code", "known_error": "In our tests on over 100 crystals, our DFT code's and VASP's mean charges of an element differed by 0.01 e in the median, and by about 0.3 e at most, in perchlorates, where our DFT code's match a calculation with all the electrons."}, "notes": ["A Bader charge is not an oxidation state: in a salt it's usually smaller, and in an alloy it also counts how the atoms share the space.", "Our own script averages the atoms' charges, and gives any maximum of the density on a bond between two like atoms of a non-metal or metalloid to those atoms.", "Electrons between the atoms, as in an electride, count as an atom's unless the density has a maximum there.", "The values leave out spin–orbit coupling."], "structure": {"cell": {"a": 4.903, "c": 4.776}, "sites": [["Ba", "1a", 0, 0, 0], ["Ag", "1d", "1/3", "2/3", 0.5], ["Bi", "1f", "2/3", "1/3", 0.5]], "relaxed_in": "r²SCAN+rVV10", "starting_structure": "a calculated one from the Alexandria database"}, "values": {"mean_charges_e": {"Ba": 1.32, "Ag": -0.4, "Bi": -0.92}, "mean_basin_volumes_Å3": {"Ba": 29.7, "Ag": 28.8, "Bi": 40.9}}, "ground_state": {"method": "r²SCAN+rVV10", "program": "our DFT code", "energy_above_hull_meV_per_atom": 39, "magnetic_order": "none"}, "notes_on_the_results": {"notes": ["The remaining notes are on the crystal's structure and ground state.", "The crystal lies 39 meV per atom above another structure of this formula, a measured one (COD 2200912) in space group P6_3/mmc.", "Spin–orbit coupling takes the ground state's density of states at the Fermi level from 0.03 to 0.17 per eV per atom."]}, "run_times": {"this_property": ["Our DFT code, r²SCAN+rVV10 single point with Bader charges (3 atoms, 14×14×14 k-mesh): 34 s on 4 vCPUs (Intel Xeon)."]}}